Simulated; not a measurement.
{"formula": "RhSBr", "space_group": "F-43m", "property": "refractive index and optical absorption", "method": {"name": "r²SCAN by independent particles, moved to HSE06's gap, without excitons, local fields, phonons or spin–orbit coupling", "program": "dft", "known_error": "In our tests on 54 crystals with direct gaps over 1.2 eV, it missed the refractive index measured below the gap by 3% on average, while Abbe numbers were about a quarter too high, and absorption near the edge was often only half the measured."}, "notes": ["The onsets share the error of HSE06's gap. In our tests on 13 compounds of Ru, Rh or Os without moments, to which it gave under 2.3 eV, HSE06's gap was always wider than the measured one, by 0.35 eV on average.", "The remaining notes are on the crystal's structure and ground state.", "In our tests on compounds of Rh, Ir, Pd, Pt or Au with oxygen or a halogen, the gap in r²SCAN was typically 30 to 50% narrower than HSE06's, which may itself be too wide."], "caution": "Some of these results are doubtful; see the notes after them.", "structure": {"cell": {"a": 10.32}, "sites": [["Rh", "16e", 0.1175, 0.1175, 0.1175], ["S", "16e", 0.8958, 0.8958, 0.8958], ["Br", "16e", 0.3718, 0.3718, 0.3718]], "relaxed_in": "r²SCAN", "starting_structure": "a guess, made by putting other elements into another crystal's structure, and relaxing or resizing it with learned potentials"}, "values": {"refractive_index_at_long_wavelengths": 2.77, "electronic_permittivity": 7.68, "refractive_index_at_589_nm": 3.19, "abbe_number": null, "onset_of_direct_absorption_at_1_per_μm_eV": 2.29, "onset_above_band_gap_eV": 0.21, "onset_of_direct_absorption_at_10_per_μm_eV": 2.69, "direct_absorption_at_589_nm_per_μm": 0.12, "efficiency_of_an_ideal_solar_cell_0.5_μm_thick_by_direct_absorption_percent": 16.3}, "ground_state": {"method": "r²SCAN", "program": "dft", "energy_above_hull_meV_per_atom": 2, "magnetic_order": "none"}, "notes_on_the_results": {"notes": ["Every transition is moved up by 0.95 eV, which makes the least direct gap 2.07 eV, as in HSE06. That is also its band gap.", "The transition across r²SCAN's least direct gap, at X, is weak: its Kane energy 2|p|²/m is 0.03 eV, as a mean over polarisations. That is summed over the 2 transitions within about 0.03 eV of the lowest. The first transition at that point whose mean Kane energy is 1 eV or more lies 1.46 eV higher.", "Up to 9 eV, the mean ε₂, smoothed by 0.1 eV, has peaks of 13 at 3.5 eV and 6.2 at 8.7 eV.", "Light of 589 nm lies above the direct gap, so the index there is the real part of a complex one, which we haven't tested and which can change fast with the wavelength. The index rises by 0.4580 from 656 to 486 nm, for an Abbe number of 4.8, which doesn't count, since the crystal absorbs at or near those wavelengths.", "Sunlight (AM1.5G) offers 13.0 mA/cm² above the band gap of 2.07 eV, of which a film 500 nm thick on a mirror, with no reflection at its front, absorbs 10.0. With only the radiative loss of a perfect absorber with that gap, a film's efficiency would be 16.3%.", "Spin–orbit coupling, which is left out, narrows the band gap by 0.06 eV, and may move the onsets by as much."]}, "run_times": {"this_property": ["HSE06 single point (12 atoms, 4×4×4 k-mesh): 28 s on 16 vCPUs (Intel Xeon).", "r²SCAN single point with independent-particle optics (12 atoms, 4×4×4 k-mesh, 132 bands, k·p interpolation between the k-points): 20 s on 4 vCPUs (AMD EPYC).", "r²SCAN single point with independent-particle optics (12 atoms, 4×4×4 k-mesh, 1 k-point for the optics, 38 empty bands): 25 s on 4 vCPUs (Intel Xeon).", "Together these used 10 vCPU-minutes."]}}